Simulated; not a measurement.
{"formula": "CdBeSe2", "space_group": "Pna2_1", "property": "phonon spectrum", "method": {"name": "harmonic phonons by finite displacements in r²SCAN", "program": "The DFT code for the forces and phonopy 4.13 for the interpolation, with our own scripts for the force constants and sums", "known_error": "In our tests of r²SCAN on insulators without moments, the highest optical frequency at Γ, without any longitudinal shift, was typically 1.3% from the measured one (91 crystals) and the entropy at 298 K 1.2% (62), with nine in ten within about 6 and 4%, but one soft polar mode was 30% too low."}, "notes": ["The force constants are from frozen waves at 8 distinct wavevectors, on a superlattice that is at least 13 Å across.", "The LO–TO splitting is from Born charges and ε∞ found by perturbation theory with r²SCAN.", "The optical frequencies at Γ are without the shift of the longitudinal modes.", "The sums over the modes are given whether or not the crystal survives to each temperature, and leave out anharmonicity and thermal expansion.", "An instability between the calculated wavevectors could be missed, as could a weak one to a uniform strain.", "The Debye temperature is that of a Debye spectrum with the same mean frequency, and can lie far from the usual one, which rests on the sound waves.", "The dispersion's lines are in the reciprocal axes of the conventional cell, and run from Γ up to the wave that doubles the primitive cell. A point with * is interpolated, which is least sure for the lowest branches, and can make a real mode imaginary. At ζ = 0 the longitudinal modes have their shift for that direction.", "Wavevectors q are in the reciprocal axes of the conventional cell.", "The remaining notes are on the crystal's structure and ground state.", "The gap in r²SCAN is typically 20 to 30% too narrow, by our tests."], "structure": {"cell": {"a": 6.785, "b": 8.032, "c": 6.525}, "sites": [["Cd", "4a", 0.0887, 0.1227, 0], ["Be", "4a", 0.0719, 0.6258, 0.0014], ["Se", "4a", 0.0534, 0.5982, 0.6575], ["Se", "4a", 0.109, 0.1518, 0.5961]], "relaxed_in": "r²SCAN", "starting_structure": "a calculated one from the Alexandria database"}, "values": {"has_imaginary_modes": false, "highest_frequency_cm-1": 517, "optical_frequencies_at_gamma_cm-1": [50, 51, 51, 60, 65, 70, 74, 78, 79, 107, 109, 121, 122, 124, 146, 146, 164, 164, 172, 173, 180, 181, 182, 183, 188, 189, 190, 191, 195, 197, 199, 202, 206, 418, 420, 433, 437, 444, 449, 456, 461, 462, 489, 489, 500], "highest_longitudinal_frequency_at_gamma_cm-1": 517, "frequencies_at_zone_boundary_cm-1": {"q = (1/2, 0, 0)": [41, 41, 46, 46, 54, 54, 62, 62, 69, 69, 76, 76, 116, 116, 119, 119, 127, 127, 161, 161, 169, 169, 176, 176, 177, 177, 183, 183, 189, 189, 192, 192, 197, 197, 207, 207, 420, 420, 440, 440, 449, 449, 463, 463, 476, 476, 510, 510], "q = (0, 0, 1/2)": [42, 42, 44, 44, 55, 55, 56, 56, 74, 74, 75, 75, 112, 112, 116, 116, 133, 133, 165, 165, 172, 172, 178, 178, 180, 180, 181, 181, 186, 186, 191, 191, 200, 200, 205, 205, 424, 424, 425, 425, 461, 461, 476, 476, 488, 488, 498, 498], "q = (0, 1/2, 0)": [43, 43, 45, 45, 61, 61, 68, 68, 78, 78, 81, 81, 113, 113, 116, 116, 125, 125, 153, 153, 170, 170, 173, 173, 178, 178, 186, 186, 194, 194, 198, 198, 202, 202, 204, 204, 424, 424, 430, 430, 441, 441, 462, 462, 467, 467, 512, 512], "q = (0, 1/2, 1/2)": [49, 49, 55, 55, 58, 58, 66, 66, 74, 74, 82, 82, 113, 113, 123, 123, 140, 140, 145, 145, 163, 163, 170, 170, 182, 182, 186, 186, 190, 190, 196, 196, 202, 202, 204, 204, 422, 422, 424, 424, 459, 459, 466, 466, 482, 482, 504, 504], "q = (1/2, 0, 1/2)": [49, 49, 49, 49, 62, 62, 62, 62, 72, 72, 72, 72, 115, 115, 115, 115, 148, 148, 148, 148, 174, 174, 174, 174, 179, 179, 179, 179, 188, 188, 188, 188, 202, 202, 202, 202, 421, 421, 421, 421, 471, 471, 471, 471, 499, 499, 499, 499], "q = (1/2, 1/2, 1/2)": [52, 52, 54, 54, 62, 62, 68, 68, 76, 76, 80, 80, 115, 115, 117, 117, 153, 153, 156, 156, 161, 161, 163, 163, 180, 180, 180, 180, 187, 187, 190, 190, 205, 205, 205, 205, 418, 418, 424, 424, 461, 461, 472, 472, 488, 488, 505, 505], "q = (1/2, 1/2, 0)": [53, 53, 54, 54, 56, 56, 61, 61, 75, 75, 81, 81, 116, 116, 122, 122, 140, 140, 142, 142, 160, 160, 172, 172, 175, 175, 185, 185, 197, 197, 198, 198, 201, 201, 201, 201, 417, 417, 439, 439, 451, 451, 458, 458, 472, 472, 508, 508]}, "dispersion_cm-1": {"(ζ, 0, 0)": {"ζ = 0": [0, 0, 0, 50, 51, 51, 60, 65, 70, 74, 78, 79, 109, 114, 121, 122, 124, 145, 147, 164, 164, 172, 173, 180, 181, 182, 184, 188, 190, 191, 195, 195, 197, 199, 201, 208, 418, 433, 437, 440, 444, 449, 456, 461, 475, 489, 489, 510], "ζ = 1/4*": [25, 27, 45, 52, 53, 55, 62, 63, 63, 73, 74, 76, 106, 112, 118, 120, 125, 147, 155, 159, 168, 173, 176, 176, 179, 179, 181, 186, 188, 189, 196, 196, 197, 199, 204, 208, 416, 429, 438, 443, 445, 450, 459, 464, 473, 483, 500, 511], "ζ = 1/2": [41, 41, 46, 46, 54, 54, 62, 62, 69, 69, 76, 76, 116, 116, 119, 119, 127, 127, 161, 161, 169, 169, 176, 176, 177, 177, 183, 183, 189, 189, 192, 192, 197, 197, 207, 207, 420, 420, 440, 440, 449, 449, 463, 463, 476, 476, 510, 510]}, "(0, ζ, 0)": {"ζ = 0": [0, 0, 0, 50, 51, 51, 60, 65, 71, 74, 78, 79, 107, 109, 121, 122, 132, 145, 146, 164, 165, 172, 173, 181, 182, 183, 187, 188, 189, 190, 191, 196, 197, 199, 201, 206, 420, 420, 433, 437, 444, 449, 461, 462, 462, 489, 500, 517], "ζ = 1/4*": [23, 24, 45, 52, 53, 61, 63, 68, 70, 70, 78, 81, 109, 111, 121, 121, 128, 130, 157, 158, 161, 173, 174, 175, 180, 183, 184, 186, 192, 194, 196, 197, 199, 200, 202, 206, 421, 422, 430, 438, 441, 444, 460, 463, 463, 479, 505, 516], "ζ = 1/2": [43, 43, 45, 45, 61, 61, 68, 68, 78, 78, 81, 81, 113, 113, 116, 116, 125, 125, 153, 153, 170, 170, 173, 173, 178, 178, 186, 186, 194, 194, 198, 198, 202, 202, 204, 204, 424, 424, 430, 430, 441, 441, 462, 462, 467, 467, 512, 512]}, "(0, 0, ζ)": {"ζ = 0": [0, 0, 0, 50, 51, 51, 60, 65, 70, 74, 78, 79, 107, 112, 122, 124, 128, 145, 146, 164, 164, 173, 173, 180, 181, 182, 183, 188, 189, 190, 195, 197, 199, 200, 201, 206, 418, 420, 433, 444, 446, 449, 456, 462, 489, 489, 495, 500], "ζ = 1/4*": [25, 27, 48, 48, 53, 56, 60, 62, 66, 69, 76, 78, 107, 109, 118, 120, 124, 153, 154, 168, 168, 171, 173, 177, 177, 181, 185, 186, 187, 187, 191, 196, 197, 201, 205, 206, 420, 421, 431, 432, 451, 464, 464, 467, 488, 491, 497, 499], "ζ = 1/2": [42, 42, 44, 44, 55, 55, 56, 56, 74, 74, 75, 75, 112, 112, 116, 116, 133, 133, 165, 165, 172, 172, 178, 178, 180, 180, 181, 181, 186, 186, 191, 191, 200, 200, 205, 205, 424, 424, 425, 425, 461, 461, 476, 476, 488, 488, 498, 498]}}, "density_of_states": {"bin_width_cm-1": 40, "percent_of_modes": [1, 22, 8, 8, 28, 6, 0, 0, 0, 0, 8, 10, 7]}, "mean_frequency_cm-1": 214, "mean_frequency_by_element_cm-1": {"Cd": 102, "Be": 441, "Se": 157}, "debye_temperature_of_the_mean_frequency_K": 411, "widest_gap_cm-1": 207, "branch_groups": [{"branches": 12, "range_cm-1": [0, 87], "kinetic_energy_percent": {"Cd": 63, "Se": 35}}, {"branches": 24, "range_cm-1": [106, 208], "kinetic_energy_percent": {"Se": 80, "Cd": 18}}, {"branches": 12, "range_cm-1": [415, 517], "kinetic_energy_percent": {"Be": 94}}], "zero_point_energy_meV_per_atom": 39.8, "vibrational_free_energy_meV_per_atom": {"50 K": 39, "100 K": 35, "200 K": 16, "298 K": -13, "600 K": -142, "1000 K": -371}, "vibrational_entropy_J_per_K_mol_atoms": {"50 K": 4.5, "100 K": 11.9, "200 K": 23.7, "298 K": 32.2, "600 K": 48.5, "1000 K": 61.0}, "isochoric_heat_capacity_J_per_K_mol_atoms": {"50 K": 7.5, "100 K": 14.1, "200 K": 19.9, "298 K": 22.2, "600 K": 24.2, "1000 K": 24.7}, "isochoric_specific_heat_at_298_K_J_per_g_K": 0.318, "mean_on_site_force_constant_N_per_m": {"Cd": 91, "Be": 107, "Se": 138}, "rms_displacement_along_one_axis_at_298_K_Å": {"Cd": 0.118, "Be": 0.105, "Se": 0.095}, "rms_displacement_along_one_axis_at_0_K_Å": {"Cd": 0.044, "Be": 0.07, "Se": 0.042}, "rms_displacement_by_axis_at_298_K_Å": {"Cd": {"a": 0.121, "b": 0.116, "c": 0.117}, "Be": {"a": 0.106, "b": 0.105, "c": 0.104}, "Se": {"a": 0.098, "b": 0.094, "c": 0.093}}}, "ground_state": {"method": "r²SCAN", "program": "dft", "energy_above_hull_meV_per_atom": 26, "magnetic_order": "none"}, "notes_on_the_results": {"notes": ["The zone's boundary is listed only where a wave doubles the cell. The softest mode there has 57% of its kinetic energy on Cd and 42% on Se, and moves the atoms mostly along b. Cd moves furthest."]}, "run_times": {"this_property": ["r²SCAN single point (16 atoms, 64 k-points): 50 s on 4 vCPUs (AMD EPYC).", "r²SCAN single point, 108 runs: from 14 s (16 atoms, 64 k-points) to 1.9 min (32 atoms, 32 k-points) on 16 vCPUs, summing to 60 min.", "r²SCAN DFPT permittivity and Born charges with their ground state (16 atoms, 48 k-points, further k-points of its own for the field's response): 68 s on 16 vCPUs (AMD EPYC).", "phonopy, phonon spectrum and thermal properties from given force constants (16 atoms): 3 s on 4 vCPUs (AMD EPYC).", "phonopy, phonon density of states from given force constants (16 atoms): 2 s on 4 vCPUs (AMD EPYC).", "phonopy, phonon dispersion from given force constants (16 atoms): 2 s on 4 vCPUs (AMD EPYC).", "Together these used 16 vCPU-hours."]}}